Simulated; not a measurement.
{"formula": "In2CrVO6", "space_group": "R3", "property": "spontaneous polarisation and its reversal", "method": {"name": "r²SCAN+U (U = 1 eV on Cr and 1 eV on V), by the Berry phase along a path from a relaxed non-polar structure, at 0 K", "program": "The DFT code, with our own scripts for that structure, the path, the branch and the barrier", "known_error": "In our tests on 22 ferroelectric phases, the polarisation at 0 K was typically 28% from the one measured at finite temperature and usually too high, by half or more in all five with barriers under 5 meV per atom. At worst it was 6.6 times the measured one in SrBi₂Ta₂O₉ and 3.5 times in Sn₂P₂S₆, or 1.9 and 2.3 times other published values, which we took up only after seeing those misses. No measurement tests the barrier or the field."}, "notes": ["The polarisation is the change from the reference, a non-polar structure halfway to the reversed crystal, on the one branch that the Berry phase follows over 10 points of a path from there to the crystal, which are interpolated and not relaxed. It is the charge that this route carries, and one that moves other atoms, or turns whole molecules, can give another size or the opposite sign.", "The shifts of the crystal's sites run from the reference to the crystal, and are measured from the mean of the O atoms.", "References were sought only in the crystal's primitive cell. An antipolar order that needs a larger cell wasn't tried, and could lie far lower, even below the crystal.", "The remaining notes are on the crystal's structure and ground state.", "In our tests on oxides, the gap in r²SCAN with a U missed measured ones by 0.5 eV on average, and was about as often too wide as too narrow.", "r²SCAN+U can choose the wrong magnetic order, or give one to a crystal that really has none."], "caution": "Some of these results are doubtful; see the notes after them.", "values": {"spontaneous_polarisation_μC_per_cm2": 75.2, "switching_barrier_upper_bound_meV_per_atom": 68.8, "polar_well_depth_upper_bound_meV_per_atom": null, "ideal_switching_field_upper_bound_MV_per_cm": null, "its_components_along_the_axes_μC_per_cm2": {"c": 75.2}, "quanta_between_branches_μC_per_cm2": {"c": 199}, "shifts_along_the_polarisation_Å": {"In1": 1.1, "In2": 0.24, "Cr": 0.15, "V": 0.18, "O1": -0.07, "O2": 0.07}, "reference_band_gap_eV": 0.98, "reference_energy_above_the_crystal_meV_per_atom": null, "reference_structure": {"space_group": "R-3", "cell": {"a": 5.344, "c": 13.585}, "sites": [["In", "6c", 0, 0, 0.2197], ["Cr", "3a", 0, 0, 0], ["V", "3b", 0, 0, 0.5], ["O", "18f", 0.0151, 0.3918, 0.7546]]}}, "structure": {"cell": {"a": 5.28, "c": 13.884}, "sites": [["In", "3a", 0, 0, 0], ["In", "3a", 0, 0, 0.499], ["Cr", "3a", 0, 0, 0.7122], ["V", "3a", 0, 0, 0.2145], ["O", "9b", 0.0534, 0.7042, 0.7842], ["O", "9b", 0.0547, 0.3533, 0.2852]], "relaxed_in": "r²SCAN+U (U = 1 eV on Cr and 1 eV on V)", "starting_structure": "a calculated one from the Alexandria database"}, "ground_state": {"method": "r²SCAN+U", "program": "dft", "energy_above_hull_meV_per_atom": 46, "magnetic_order": "ferromagnetic", "kind_of_order_is_decided_in_this_method": false}, "notes_on_the_results": {"notes": ["Those differ slightly, which adds to the error of any difference between the runs, and can by itself fail a check.", "Relaxed with its symmetry held, the reference came out 48.1 meV per atom above the crystal. It is given with its own axes, origin and order of sites.", "The path has a hump, 52% of the way from the crystal to the reference. It may be far smaller or absent on a better path, and another route could be easier. Without the hump, the barrier would be the reference's own height.", "The ideal field, which is too unsure to be given as a value, came out as at most 39.7 MV/cm, from the path's steepest slope of the energy against the polarisation, with the whole crystal turning over at once. Real crystals switch at far lower fields, by moving the walls between domains, if they don't break down first.", "The path has a gap at every point that was calculated.", "Another reference, in space group R32, lies 327 meV per atom above the crystal. Its unrelaxed path's barrier is 327 meV per atom. By that route the polarisation would be 124 μC/cm² along −c, since other atoms end in other places, and so more or less charge is carried across the crystal.", "With a U this crystal's electrons have several states, which weren't searched again in the reference. That could therefore lie lower, so its energy, the well's depth and the field aren't given as values. Where a reference slides back into the crystal, it is relaxed again from a symmetric filling of the orbitals, which can leave it tens of meV per atom too high.", "The remaining notes are on the crystal's structure and ground state.", "The magnetic order is undecided, since the lowest states are too close to rank with confidence.", "The gap depends on the order: in r²SCAN+U and on the same k-points, another state, with opposed spins and no net moment, has a gap that is 0.05 eV wider."]}, "run_times": {"this_property": ["r²SCAN+U relaxation, 3 runs (10 atoms, spin-polarised): from 7 s (196 k-points, 2 steps) to 11 s (98 k-points, 8 steps) on 16 vCPUs (AMD EPYC), summing to 27 s.", "r²SCAN+U relaxation (10 atoms, 108 k-points, spin-polarised, 6 steps): 48 s on 4 vCPUs (Intel Xeon).", "r²SCAN+U single point, 2 runs (10 atoms, 7×7×7 k-mesh, spin-polarised): 23 to 40 s each on 4 vCPUs (Intel Xeon).", "r²SCAN+U single point with band energies, 5 runs (10 atoms, 7×7×7 k-mesh, spin-polarised): from 8 s (bands at 15 k-points) to 20 s (bands at 176 k-points) on 16 vCPUs (AMD EPYC), summing to 69 s.", "r²SCAN+U single point with band energies (10 atoms, 7×7×7 k-mesh, bands at 38 k-points, spin-polarised): 63 s on 4 vCPUs (Intel Xeon).", "r²SCAN+U single point with Berry-phase polarisation, 13 runs (10 atoms, 7×7×7 k-mesh, spin-polarised): 23 to 69 s each on 4 vCPUs (Intel Xeon), summing to 9.2 min.", "r²SCAN+U single point with Berry-phase polarisation (10 atoms, 7×7×7 k-mesh, spin-polarised): 90 s on 4 vCPUs (Intel Xeon).", "r²SCAN+U single point with Berry-phase polarisation, 3 runs (10 atoms, 7×7×7 k-mesh, spin-polarised): 29 to 35 s each on 16 vCPUs (AMD EPYC), summing to 98 s.", "Together these used 1.8 vCPU-hours."]}}